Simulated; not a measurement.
{"material": "amorphous SiO₂/largely crystalline HfO₂ with an oxide layer of Ac", "family": "dipole layers between amorphous silica and largely crystalline hafnia", "design": {"dopant": "Ac", "codopant": null, "share": 50}, "added_cations_1e14_per_cm2": {"Ac": 7.26}, "method": "Learned potentials made this structure. NEP89 quenched the two films, and PET-MAD relaxed them, and then, with every mass set to 25 u, melted the middle of the stack at 5000 K, held it at 3200 K for 4.5 ps, cooled it to 1400 K in 9 ps and then to 100 K, and relaxed it. r²SCAN at 500 eV (PAW, Γ point, dipole correction) then relaxed it for up to 12 steps, towards 0.12 eV/Å. Atoms tagged 0 stayed where the potentials put them, and those tagged 2 moved as one body. The undoped stacks' and crystalline oxides' values were calculated beforehand in the DFT code, with the same PAW files. A threshold shift is the vacuum step of a blank, which is the same stack with a layer of HfO₂, less this stack's.", "check_against_measurements": "This method missed its check: for six elements, differences between mean shifts were 0.32 V off, where 0.25 was allowed and predicting no change gives 0.44. That supports a large change's direction, and not its size. The other quantities are unchecked. No measured shift was compared for Ac.", "limits": "There is no silicon channel, gate metal or fixed charge, and the layer was put at the interface by hand. The potentials have no explicit long-range electrostatics. PET-MAD's energies favour large dipoles more than r²SCAN's do, so it probably exaggerates differences between layers. The slab's free faces can set its gap. The melt's height is fixed by an assumed volume for each oxide, which the added thickness mostly repeats.", "note": "This is one small glass. Its step scatters from glass to glass by 0.6 to 1.2 V, depending on the layer, so only the mean of many is a prediction. A state's shares are as the DFT code divides it among the atoms, and another division would give other shares.", "zero_of_the_shifts": "The blank only adds HfO₂ to HfO₂, which should shift nothing, yet its vacuum step lies 0.26 ± 0.05 V from that of the stack with no layer, for an unknown cause. So the zero of these shifts is unsure by about that much, and those from the blank were mostly more negative than the measured ones.", "threshold_shift_of_all_cells_V": {"mean": -0.705, "standard_error": 0.076, "cells": 128, "mean_from_the_stack_with_no_layer": -0.44}, "r2SCAN": {"vacuum_step_hafnia_less_silica_eV": -0.916, "slab_gap_eV": 4.077, "highest_filled_state_shares": {"O": 0.95, "Si": 0.0, "Hf": 0.03, "Ac": 0.02}, "lowest_empty_state_shares": {"O": 0.59, "Si": 0.04, "Hf": 0.28, "Ac": 0.09}, "threshold_shift_V": -0.11, "largest_force_left_eV_per_angstrom": 0.051, "dopants": {"Ac": {"effective_coordination_number": 5.67, "oxygen_bond_angstrom": 2.523, "share_of_its_oxygens_on_Si": 0.51, "share_of_its_oxygens_on_Hf": 0.57}}, "Si_O_Si_bridges": 39, "oxygens_on_one_Si": 18, "O_O_bonds": 0}, "structure_from_the_learned_potentials": {"cell_angstrom": [10.5, 10.5, 30.0], "elements": "O Si O Si O O O O O O Si O Si O O O O Si O Si O O O Si O O Si O O O O Si Si Si O O Si O Si O O O O O O O Si Si Si O Si O Si Si O Si O O O O Si O Si Si O O O O O O Si O O Hf O O O O O O O Hf O O Hf O O Hf Hf Hf Hf O O O O O Hf O O O O O Hf O Hf Hf Hf O Hf O Hf Hf O O O Hf O Hf Hf O O O O Hf O O O O O O Hf O O Hf O O Hf O O Hf Hf O O O Ac O O O Ac Ac O Ac Ac Ac O O O O O O O O Ac Ac", "tags": "10001100010110110101101110011001111100011100111000100111100001000000010011211212221112221112221121211221212112211211211221221222211222112112221111111111111111111111", "positions_angstrom": [[1.045, 3.263, 10.447], [8.499, 0.38, 6.593], [6.005, 5.307, 8.185], [9.253, 5.872, 7.128], [7.286, 3.572, 9.476], [2.595, 8.824, 12.646], [2.183, 1.842, 8.374], [8.112, 10.235, 8.036], [0.698, 2.908, 6.453], [6.722, 9.15, 9.86], [9.8, 2.844, 7.3], [9.813, 5.239, 10.376], [1.0, 1.885, 9.496], [5.594, 0.103, 7.566], [6.136, 5.672, 12.748], [1.08, 0.646, 10.458], [1.512, 9.627, 8.042], [7.807, 8.944, 11.098], [10.091, 1.973, 8.637], [8.812, 6.443, 9.963], [6.552, 4.588, 15.91], [7.318, 10.379, 5.581], [6.836, 1.137, 9.909], [5.847, 7.291, 12.824], [6.977, 3.328, 11.908], [7.854, 5.862, 6.296], [1.434, 7.113, 6.279], [10.094, 8.119, 14.64], [2.748, 8.267, 10.038], [1.994, 0.681, 6.013], [9.397, 4.352, 7.666], [0.115, 6.88, 15.548], [0.875, 1.268, 14.94], [6.448, 4.83, 11.403], [10.29, 4.118, 12.696], [8.517, 10.176, 11.826], [5.011, 2.874, 6.378], [5.503, 6.865, 6.078], [4.252, 7.87, 6.086], [7.373, 5.904, 10.559], [2.384, 6.283, 11.901], [5.098, 4.409, 10.486], [9.069, 6.907, 8.391], [4.816, 9.271, 5.37], [9.03, 7.901, 10.682], [4.685, 7.609, 11.758], [4.966, 4.136, 15.806], [2.5, 8.381, 8.434], [2.096, 2.129, 6.769], [8.59, 2.023, 6.57], [3.065, 7.686, 11.564], [5.71, 4.23, 5.797], [5.738, 3.947, 9.061], [10.16, 3.831, 11.118], [7.118, 8.192, 12.371], [7.579, 2.43, 10.571], [0.639, 2.85, 15.261], [1.685, 7.072, 7.898], [0.053, 6.23, 6.16], [9.991, 10.393, 6.287], [1.025, 9.971, 6.512], [5.676, 7.792, 14.333], [6.66, 10.376, 8.748], [6.28, 5.552, 6.584], [3.852, 8.416, 7.552], [5.303, 1.534, 5.496], [3.381, 3.003, 6.344], [5.571, 2.79, 7.922], [1.128, 8.597, 5.684], [1.436, 0.237, 16.085], [5.718, 0.02, 5.943], [2.946, 6.941, 5.593], [10.25, 2.83, 19.322], [7.94, 9.288, 18.996], [6.274, 9.253, 22.81], [6.107, 5.488, 18.882], [1.021, 7.871, 20.626], [6.272, 4.006, 22.812], [9.913, 0.759, 14.317], [8.025, 3.68, 24.623], [8.024, 8.932, 24.624], [4.522, 5.121, 23.105], [7.811, 8.923, 16.917], [5.62, 10.407, 15.658], [9.566, 1.323, 20.474], [9.773, 9.254, 22.807], [1.031, 1.238, 24.57], [8.023, 10.369, 23.097], [1.029, 4.309, 19.372], [2.93, 1.401, 20.461], [6.091, 1.354, 16.928], [9.776, 1.28, 22.616], [4.525, 1.238, 24.57], [2.771, 4.008, 22.812], [7.896, 0.082, 20.906], [1.029, 0.574, 20.759], [4.525, 10.368, 23.098], [3.147, 0.236, 18.836], [1.022, 3.678, 24.63], [6.101, 8.102, 18.818], [0.848, 7.501, 16.933], [6.274, 6.531, 22.621], [2.773, 7.784, 24.202], [8.02, 5.45, 20.854], [2.773, 2.531, 24.197], [6.262, 1.52, 20.459], [9.774, 2.534, 24.198], [2.619, 5.569, 18.858], [2.722, 6.886, 20.54], [1.019, 8.931, 24.624], [1.023, 5.119, 23.105], [9.694, 6.916, 20.454], [4.193, 4.983, 17.043], [2.776, 1.284, 22.61], [3.005, 8.029, 18.712], [4.46, 4.152, 19.221], [4.519, 3.678, 24.626], [6.274, 6.728, 20.516], [2.682, 6.593, 17.01], [9.777, 4.003, 22.811], [8.016, 1.241, 24.568], [2.622, 3.013, 19.238], [1.03, 6.491, 24.574], [1.022, 10.37, 23.097], [7.886, 7.963, 20.649], [2.778, 6.534, 22.618], [2.772, 9.259, 22.815], [9.773, 6.53, 22.62], [8.025, 6.49, 24.576], [7.928, 2.61, 20.505], [4.523, 9.305, 19.341], [6.272, 1.281, 22.612], [4.525, 8.928, 24.624], [6.274, 7.782, 24.202], [4.572, 0.11, 20.952], [10.046, 5.561, 18.904], [9.774, 7.786, 24.2], [5.951, 2.782, 18.598], [1.138, 5.261, 21.035], [6.272, 2.533, 24.195], [8.025, 5.12, 23.103], [4.524, 6.488, 24.58], [4.447, 5.36, 20.872], [6.15, 0.204, 18.77], [6.254, 7.017, 16.576], [3.917, 7.875, 16.305], [1.932, 1.009, 13.705], [4.757, 2.556, 16.094], [2.202, 4.49, 13.371], [3.52, 9.725, 14.771], [4.485, 7.938, 20.829], [8.108, 4.097, 18.684], [0.458, 9.971, 12.226], [8.108, 9.727, 14.734], [9.14, 2.525, 10.986], [4.599, 2.678, 20.715], [7.787, 1.842, 16.149], [4.212, 4.582, 14.479], [9.463, 5.728, 15.723], [9.567, 8.18, 18.883], [1.583, 6.078, 15.177], [9.304, 0.324, 18.759], [0.927, 9.6, 18.277], [8.87, 3.602, 14.7]]}, "structure_after_r2SCAN": {"cell_angstrom": [10.5, 10.5, 30.0], "elements": "O Si O Si O O O O O O Si O Si O O O O Si O Si O O O Si O O Si O O O O Si Si Si O O Si O Si O O O O O O O Si Si Si O Si O Si Si O Si O O O O Si O Si Si O O O O O O Si O O Hf O O O O O O O Hf O O Hf O O Hf Hf Hf Hf O O O O O Hf O O O O O Hf O Hf Hf Hf O Hf O Hf Hf O O O Hf O Hf Hf O O O O Hf O O O O O O Hf O O Hf O O Hf O O Hf Hf O O O Ac O O O Ac Ac O Ac Ac Ac O O O O O O O O Ac Ac", "tags": "10001100010110110101101110011001111100011100111000100111100001000000010011211212221112221112221121211221212112211211211221221222211222112112221111111111111111111111", "positions_angstrom": [[0.991, 3.212, 10.484], [8.499, 0.38, 6.593], [6.005, 5.307, 8.185], [9.253, 5.872, 7.128], [7.272, 3.534, 9.464], [2.409, 8.702, 12.593], [2.183, 1.842, 8.374], [8.112, 10.235, 8.036], [0.698, 2.908, 6.453], [6.63, 9.088, 9.764], [9.8, 2.844, 7.3], [9.757, 5.17, 10.272], [0.992, 1.84, 9.51], [5.594, 0.103, 7.566], [6.118, 5.614, 12.758], [1.059, 0.575, 10.428], [1.512, 9.627, 8.042], [7.646, 8.865, 11.046], [10.091, 1.973, 8.637], [8.765, 6.401, 9.953], [6.107, 4.456, 15.914], [7.318, 10.379, 5.581], [6.754, 1.107, 9.902], [5.633, 7.192, 12.748], [6.934, 3.262, 11.898], [7.854, 5.862, 6.296], [1.434, 7.113, 6.279], [9.75, 8.012, 14.319], [2.682, 8.24, 10.019], [1.994, 0.681, 6.013], [9.397, 4.352, 7.666], [-0.299, 6.776, 15.274], [0.51, 1.241, 14.819], [6.41, 4.784, 11.412], [10.025, 4.095, 12.62], [8.264, 10.136, 11.781], [5.011, 2.874, 6.378], [5.503, 6.865, 6.078], [4.252, 7.87, 6.086], [7.331, 5.845, 10.55], [2.086, 6.174, 11.761], [5.079, 4.362, 10.476], [9.069, 6.907, 8.391], [4.816, 9.271, 5.37], [8.922, 7.86, 10.688], [4.468, 7.34, 11.671], [4.539, 4.037, 15.628], [2.5, 8.381, 8.434], [2.096, 2.129, 6.769], [8.59, 2.023, 6.57], [2.849, 7.544, 11.523], [5.71, 4.23, 5.797], [5.738, 3.947, 9.061], [10.053, 3.772, 11.055], [6.876, 8.114, 12.253], [7.527, 2.38, 10.555], [0.33, 2.817, 15.179], [1.685, 7.072, 7.898], [0.053, 6.23, 6.16], [9.991, 10.393, 6.287], [1.025, 9.971, 6.512], [5.408, 7.801, 14.201], [6.66, 10.376, 8.748], [6.28, 5.552, 6.584], [3.852, 8.416, 7.552], [5.303, 1.534, 5.496], [3.381, 3.003, 6.344], [5.571, 2.79, 7.922], [1.128, 8.597, 5.684], [1.046, 0.165, 15.926], [5.718, 0.02, 5.943], [2.946, 6.941, 5.593], [9.636, 2.734, 19.129], [7.347, 9.165, 18.797], [5.605, 9.14, 22.571], [5.446, 5.364, 18.701], [0.393, 7.721, 20.414], [5.603, 3.893, 22.572], [9.533, 0.777, 14.203], [7.356, 3.567, 24.383], [7.355, 8.818, 24.384], [3.853, 5.007, 22.866], [7.293, 8.811, 16.742], [5.428, 10.483, 15.285], [8.919, 1.227, 20.235], [9.104, 9.141, 22.567], [0.362, 1.124, 24.33], [7.354, 10.256, 22.857], [0.385, 4.227, 19.072], [2.278, 1.295, 20.215], [5.66, 1.307, 16.739], [9.107, 1.166, 22.376], [3.856, 1.124, 24.33], [2.101, 3.894, 22.573], [7.24, -0.035, 20.688], [0.384, 0.456, 20.54], [3.855, 10.254, 22.858], [2.543, 0.126, 18.623], [0.352, 3.564, 24.391], [5.506, 7.992, 18.638], [0.344, 7.408, 16.688], [5.604, 6.417, 22.381], [2.104, 7.67, 23.962], [7.368, 5.336, 20.662], [2.104, 2.418, 23.958], [5.603, 1.407, 20.218], [9.104, 2.42, 23.958], [2.02, 5.454, 18.604], [2.098, 6.762, 20.296], [0.35, 8.818, 24.385], [0.354, 5.005, 22.865], [9.059, 6.764, 20.214], [3.621, 4.843, 16.79], [2.107, 1.171, 22.37], [2.395, 7.917, 18.501], [3.808, 4.036, 19.007], [3.85, 3.565, 24.386], [5.657, 6.605, 20.298], [2.195, 6.52, 16.779], [9.107, 3.89, 22.572], [7.347, 1.128, 24.328], [1.973, 2.906, 19.02], [0.36, 6.377, 24.334], [0.353, 10.257, 22.857], [7.27, 7.836, 20.447], [2.109, 6.42, 22.378], [2.103, 9.145, 22.576], [9.104, 6.416, 22.381], [7.356, 6.376, 24.336], [7.264, 2.476, 20.239], [3.907, 9.174, 19.12], [5.602, 1.167, 22.372], [3.855, 8.814, 24.384], [5.605, 7.668, 23.962], [3.927, -0.012, 20.728], [9.379, 5.446, 18.638], [9.104, 7.673, 23.96], [5.261, 2.654, 18.393], [0.466, 5.11, 20.777], [5.602, 2.419, 23.956], [7.356, 5.006, 22.863], [3.854, 6.374, 24.34], [3.771, 5.24, 20.669], [5.541, 0.086, 18.514], [5.782, 6.894, 16.416], [3.47, 7.826, 16.143], [1.587, 1.026, 13.579], [4.303, 2.442, 15.807], [1.928, 4.292, 13.254], [3.219, 9.786, 14.647], [3.848, 7.826, 20.62], [7.457, 3.944, 18.347], [0.219, 9.88, 12.173], [7.719, 9.601, 14.535], [9.088, 2.425, 10.911], [3.943, 2.564, 20.51], [7.403, 1.993, 16.333], [4.014, 4.581, 14.231], [9.025, 5.663, 15.449], [8.968, 8.051, 18.69], [1.172, 5.964, 14.978], [8.703, 0.196, 18.563], [0.335, 9.488, 18.065], [8.525, 3.479, 14.547]]}, "run_times": ["melt and quench of 2 cells with the learned potential PET-MAD, 64 runs (164 atoms): 2,915 to 5,634 s each on 4 vCPUs (AMD EPYC, Intel Xeon).", "r²SCAN relaxation, 128 runs (164 atoms): 361 to 2,056 s each on 16 vCPUs (AMD EPYC, Intel Xeon).", "HSE06 single point, 4 runs (164 atoms): 862 to 1,192 s each on 16 vCPUs (AMD EPYC)."]}